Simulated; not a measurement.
{"formula": "Ba3ThSe7", "space_group": "Imm2", "property": "spin–orbit splittings at the band edges", "method": {"name": "r²SCAN with spin–orbit coupling", "program": "dft", "known_error": "In our tests on 11 semiconductors with no atom heavier than tellurium, r²SCAN's split-off energies were typically 5% under the measured ones (in Carrier and Wei, arXiv:cond-mat/0403409), while its gaps are usually too narrow, and its spin splittings have had only one test against measurement (Sakano et al., arXiv:1205.3005)."}, "notes": ["The bands, and so the gap, were made self-consistent with spin–orbit coupling, with no atom moved.", "Coordinates of k are in the reciprocal axes of the conventional cell.", "The remaining notes are on the crystal's structure and ground state.", "The gap in r²SCAN+rVV10 is typically 20 to 30% too narrow, by our tests."], "structure": {"cell": {"a": 5.825, "b": 12.484, "c": 9.534}, "sites": [["Ba", "2a", 0, 0, 0], ["Ba", "4d", 0, 0.2605, 0.2917], ["Th", "2b", 0, 0.5, 0.9072], ["Se", "2a", 0, 0, 0.3493], ["Se", "4c", 0.2955, 0, 0.699], ["Se", "4d", 0, 0.2664, 0.9479], ["Se", "4d", 0, 0.4046, 0.6113]], "relaxed_in": "r²SCAN+rVV10", "starting_structure": "a calculated one from the Materials Project"}, "values": {"r²SCAN_gap_without_the_coupling_eV": 1.2, "r²SCAN_gap_with_the_coupling_eV": 1.16, "valence_top_at": "near k = (0.54, 0, 0)", "conduction_bottom_at": "zone-boundary point k = (0.5, 0.5, 0)", "valence_spin_splitting_meV": 71, "conduction_spin_splitting_meV": 0, "conduction_spin_splitting_coefficient_α_eV_Å": 0.06}, "ground_state": {"method": "r²SCAN+rVV10", "program": "dft", "energy_above_hull_meV_per_atom": 0, "magnetic_order": "none"}, "notes_on_the_results": {"notes": ["Without the coupling, neither edge is a threefold level that lies clear of the other bands, so no split-off energy is given.", "Spins at the valence edge: the band's two branches lie 71 meV apart, with their spins along [0 1 0]. The edge is a valley away from the k-points at which time reversal makes them meet, so it has no linear coefficient. Of such points the band comes nearest to the edge at the zone-boundary point k = (0.5, 0, 0.5), 66 meV lower, near which its branches part by 2αk, with α of 0.09 eV Å roughly along [3 0 −2], 0.07 along [0 1 0], and next to nothing at right angles to both.", "Spins at the conduction edge: the band's two branches lie within 1 meV of each other. Near the zone-boundary point k = (0.5, 0.5, 0) they part by 2αk, with a linear coefficient α of 0.06 eV Å roughly along [1 0 0], under 0.05 along [0 0 1], and next to nothing at right angles to both. The spins mix Rashba's pattern with a radial one. Their component along any one axis makes up at most 73% of their squared length, with each direction of k weighted by its splitting squared. Rashba's pattern makes up 37% of the spins' squared length, with the same weights."]}, "run_times": {"this_property": ["r²SCAN single point, 2 runs (11 atoms): 19 s (32 k-points) and 47 s (135 k-points) on 4 vCPUs (AMD EPYC).", "r²SCAN single point with band energies (11 atoms, 32 k-points, bands at 57 k-points): 13 s on 16 vCPUs (AMD EPYC).", "r²SCAN single point with band energies (11 atoms, 32 k-points, bands at 28 k-points): 32 s on 4 vCPUs (AMD EPYC).", "r²SCAN+SOC single point with band energies (11 atoms, 32 k-points, with a search for the band edges over many further k-points): 1.8 min on 16 vCPUs (AMD EPYC).", "Together these used 39 vCPU-minutes."]}}